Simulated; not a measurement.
{"molecule": "Pd(O2CH)", "what": "The cross section and rate for the ionisation of (formato)palladium by electrons, with its polarisability, in the gas", "formula": "CHO2Pd", "ligands": {"O2CH": "formato"}, "about": "Each species is calculated as one molecule in vacuum, in its lowest form found. Molecules are chosen to fill series, and some have never been made.", "series": ["The ions of M(O2CH), in the gas", "The ions of PdX, in the gas"], "method": {"structure": "The lowest form found of the neutral, a doublet, from starts that the learned potential OrbMol-v2 proposed. It was relaxed in ωB97X-D3(BJ), in PySCF.", "cross_section": "The binary-encounter-Bethe (BEB) model of Kim and Rudd (Phys. Rev. A 50, 3954), a formula with no fitted constant, on the binding and kinetic energies of Hartree–Fock orbitals from PySCF 2.15.1. Those are in def2-TZVP. The level with the largest share (90%) of the orbital that ωB97X-D3(BJ)'s ion lacks is moved to ωB97M-V's vertical ionisation energy, as is any that lies above that, and the others keep Hartree–Fock's energies, which are often too deep. The rates depend strongly on those levels, so they're rougher than the peak. It's the total over all the ions that a collision gives, but leaves out excitation followed by autoionisation. Orbitals of like energies are listed together. Atoms beyond Ne have that basis uncontracted, and SBKJC core potentials, after Huo and Kim (Chem. Phys. Lett. 319, 576). Ionisation from those cores is left out.", "on_G₀W₀'s_levels": "The same sum, on ωB97X-D3(BJ)'s orbitals in that basis, with their binding energies from PySCF's G₀W₀ (density-fitted, by analytic continuation), and with no level moved. Each estimates a band of the photoelectron spectrum, without spin–orbit coupling, though beyond about 20 eV a real band often breaks up into satellites. Levels that DFT puts deeper than 40 eV only keep DFT's energies, and are marked so. A level's make-up is Löwdin's, in the free atoms' orbitals. Each spin has levels of its own, which only roughly stand for the ion's multiplets.", "dipole_and_polarisability": "ωB97M-V without its VV10 term, in PySCF, with all electrons in x2c-TZVPPall and diffuse functions. The polarisability is the electronic part alone, from the dipole in small static fields."}, "checks_against_measurements": ["On 1 measured peak cross section of a transition metal's compound, BEB on Hartree–Fock's levels is off by 0.30 Å² (2.0%), but that is too few to judge. BEB on G₀W₀'s levels is off by 9.7%.", "The rates, and the cross sections away from the peak, aren't checked.", "On 23 measured first photoelectron bands of transition metals' compounds (mostly closed shells), G₀W₀ is off by a mean of 0.25 eV (2.6%) and at most 0.7 eV, which passes the limit of 5% that was set beforehand. Their deeper levels aren't checked.", "On 16 measured polarisabilities (of hydrides, halides, three metallocenes and OsO4), ωB97M-V is off by a mean of 0.31 Å³ (3.6%), which passes the limit of 6% that was set beforehand, as do its trends. It had no case like this one, so this counts as unchecked."], "vertical_ionisation_energy_eV": {"ωB97M-V": 9.54, "PBE0-D3(BJ)": 9.34, "r²SCAN-D4": 9.13, "B2GP-PLYP-D3(BJ)": 9.54, "CCSD(T)": 9.6}, "Hartree–Fock_orbitals_[binding_eV,kinetic_eV,electrons]": [[11.0, 70.1, 1, "moved to the ionisation energy"], [11.2, 73.0, 2], [11.5, 67.5, 2], [12.0, 82.5, 1], [12.1, 64.7, 1], [12.6, 73.7, 2], [12.8, 83.1, 1], [13.3, 79.3, 3], [13.7, 71.4, 1], [14.8, 78.6, 1], [16.0, 47.7, 2], [17.0, 61.5, 1], [17.7, 63.2, 1], [18.4, 56.5, 2], [21.7, 48.4, 2], [35.1, 77.1, 2], [38.3, 68.1, 2], [68.0, 70.4, 3], [69.4, 70.3, 1], [71.0, 70.4, 2], [108.5, 44.6, 2], [308.8, 436.1, 2], [558.4, 794.4, 4]], "BEB_cross_section_Å²": {"10 eV": 0.0191, "12 eV": 0.184, "15 eV": 1.09, "20 eV": 2.98, "30 eV": 5.97, "50 eV": 8.75, "70 eV": 9.67, "100 eV": 9.9, "200 eV": 8.55, "500 eV": 5.4, "1000 eV": 3.38}, "its_peak": {"eV": 92, "Å²": 9.91}, "BEB_rate_coefficient_for_Maxwellian_electrons_m³_per_s": {"kT = 2 eV": {"value": 1.6e-16, "with_the_methods'_highest_and_lowest_ionisation_energies": [1.6e-16, 1.7e-16]}, "kT = 3 eV": {"value": 1.5e-15, "with_the_methods'_highest_and_lowest_ionisation_energies": [1.5e-15, 1.5e-15]}, "kT = 5 eV": {"value": 1.1e-14, "with_the_methods'_highest_and_lowest_ionisation_energies": [1.1e-14, 1.1e-14]}, "kT = 10 eV": {"value": 6e-14, "with_the_methods'_highest_and_lowest_ionisation_energies": [6e-14, 6e-14]}}, "on_G₀W₀'s_levels": {"G₀W₀_levels_[binding_eV,kinetic_eV,electrons,make-up]": [[9.6, 72.9, 1, "71% Pd 4d"], [9.6, 80.9, 1, "59% O 2p, 38% Pd 4d"], [10.0, 77.4, 2, "69% Pd 4d, 27% O 2p"], [10.2, 80.4, 2, "76% Pd 4d, 22% O 2p"], [10.6, 82.0, 2, "94% Pd 4d"], [11.0, 67.1, 1, "84% O 2p"], [11.0, 82.8, 1, "95% Pd 4d"], [11.2, 66.4, 1, "68% O 2p, 32% Pd 4d"], [11.4, 68.7, 1, "57% O 2p, 43% Pd 4d"], [11.8, 62.2, 1, "48% O 2p, 30% Pd 4d"], [12.1, 62.2, 1, "47% O 2p, 30% Pd 4d"], [12.4, 75.6, 1, "48% O 2p, 47% Pd 4d"], [14.9, 46.8, 2, "58% O 2p, 35% C 2p"], [15.7, 63.2, 2, "70% O 2p"], [16.5, 59.7, 2, "56% O 2p"], [19.7, 47.1, 2, "25% C 2p, 22% O 2p"], [30.0, 78.8, 2, "68% O 2s, 28% C 2p"], [32.9, 68.8, 2, "55% O 2s, 25% C 2s"], [59.9, 70.8, 4, "100% Pd 4p", "DFT's"], [61.2, 70.8, 2, "100% Pd 4p", "DFT's"], [95.6, 45.3, 2, "100% Pd 4s", "DFT's"], [282.6, 435.5, 2, "99% C 1s", "DFT's"], [522.7, 793.8, 4, "100% O 1s", "DFT's"]], "BEB_cross_section_Å²": {"10 eV": 0.0358, "12 eV": 0.663, "15 eV": 2.1, "20 eV": 4.53, "30 eV": 7.94, "50 eV": 11.0, "70 eV": 11.9, "100 eV": 12.0, "200 eV": 10.1, "500 eV": 6.32, "1000 eV": 3.92}, "its_peak": {"eV": 86, "Å²": 12.0}, "BEB_rate_coefficient_for_Maxwellian_electrons_m³_per_s": {"kT = 2 eV": 3.5e-16, "kT = 3 eV": 2.7e-15, "kT = 5 eV": 1.7e-14, "kT = 10 eV": 8.3e-14}, "agreement": "Its first level, at 9.55 eV, is within 1% of ωB97M-V's vertical ionisation energy without its spin–orbit shift. Its peak is 21% above that on Hartree–Fock's levels, and its rate at kT = 3 eV is 84% above theirs."}, "in_ωB97M-V": {"dipole_moment_D": 2.75, "mean_polarisability_Å³": 6.46}, "atoms_in_ωB97X-D3(BJ)_Å": "Pd 0.000 0.000 0.000; O 0.009 1.943 -0.988; C -0.474 1.388 -2.012; O -0.726 0.154 -2.051; H -0.681 2.002 -2.901", "run_times": ["ωB97X-D3(BJ) relaxations of a neutral species, with its vibrations, and its single points in four functionals and with spin–orbit coupling, and its ions at that structure, its Hartree–Fock orbitals and its dipole in small fields, in PySCF (5 atoms): 824 s on 4 vCPUs (AMD EPYC).", "ωB97X-D3(BJ) single points of a neutral and its cation, with the neutral's Hartree–Fock orbitals and G0W0 levels, in PySCF (5 atoms): 43 s on 4 vCPUs (AMD EPYC)."]}